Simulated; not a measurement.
{"formula": "KSr2IrH8", "space_group": "P-3m1", "property": "refractive index and optical absorption", "method": {"name": "r²SCAN by independent particles, moved to HSE06's gap, without excitons, local fields, phonons or spin–orbit coupling", "program": "dft", "known_error": "In our tests on 54 crystals with direct gaps over 1.2 eV, it missed the refractive index measured below the gap by 3% on average, while Abbe numbers were about a quarter too high, and absorption near the edge was often only half the measured."}, "notes": ["If this gap lies between the filled and the empty d levels of Ir, excitations within that shell can absorb light far below it.", "The onsets share the error of HSE06's gap. In our tests on nine compounds of Pd, Pt or Ir without moments, none an oxide, fluoride or chloride, HSE06 missed the measured gap by 0.3 eV on average, either way.", "The remaining notes are on the crystal's structure and ground state.", "The gap in r²SCAN is typically 20 to 30% too narrow, by our tests."], "values": {"refractive_index_at_long_wavelengths": 1.96, "electronic_permittivity": 3.83, "refractive_index_at_589_nm": 2.03, "refractive_index_at_589_nm_by_polarisation": {"across c": 2.02, "along c": 2.03}, "birefringence_at_long_wavelengths": 0.006, "birefringence_at_589_nm": 0.012, "abbe_number": 19, "onset_of_direct_absorption_at_1_per_μm_eV": 3.98, "onset_above_band_gap_eV": 1.1, "onset_of_direct_absorption_at_10_per_μm_eV": 4.01, "direct_absorption_at_589_nm_per_μm": 0, "efficiency_of_an_ideal_solar_cell_0.5_μm_thick_by_direct_absorption_percent": 0.0}, "structure": {"cell": {"a": 5.097, "c": 7.1}, "sites": [["K", "1a", 0, 0, 0], ["Sr", "2d", "1/3", "2/3", 0.2959], ["Ir", "1b", 0, 0, 0.5], ["H", "2d", "1/3", "2/3", 0.9538], ["H", "6i", 0.1551, 0.8449, 0.6338]], "relaxed_in": "r²SCAN", "starting_structure": "a calculated one from the Alexandria database"}, "ground_state": {"method": "r²SCAN", "program": "dft", "energy_above_hull_meV_per_atom": 79, "magnetic_order": "none"}, "notes_on_the_results": {"notes": ["Every transition is moved up by 0.64 eV, which makes the least direct gap 3.98 eV, as in HSE06. The band gap in HSE06 is 2.88 eV, and without phonons nothing is absorbed between the two.", "The transition across r²SCAN's least direct gap, at Γ, is allowed: its Kane energy 2|p|²/m is 1.98 eV, as a mean over polarisations (3.0 across c and 0.00 along c). That is summed over the 2 transitions within about 0.03 eV of the lowest.", "Up to 11 eV, the mean ε₂, smoothed by 0.1 eV, has peaks of 3.9 at 5.6 eV, 4.7 at 6.3 eV and 5.7 at 7.2 eV.", "Sunlight (AM1.5G) offers 2.5 mA/cm² above the band gap of 2.88 eV, of which a film 500 nm thick on a mirror, with no reflection at its front, absorbs 0.0 by direct transitions. With only the radiative loss of a perfect absorber with that gap, a film's efficiency would be 0.0%. With so indirect a gap a real film also absorbs with a phonon's help, as silicon does, and could be far more efficient."]}, "run_times": {"this_property": ["HSE06 single point with band energies (12 atoms, 72 k-points, bands at 2 k-points): 15 s on 16 vCPUs (Intel Xeon).", "r²SCAN single point with independent-particle optics (12 atoms, 144 k-points, 78 bands, k·p interpolation between the k-points): 24 s on 4 vCPUs (Intel Xeon).", "r²SCAN single point with independent-particle optics (12 atoms, 144 k-points, 1 k-point for the optics, 35 empty bands): 8 s on 4 vCPUs (Intel Xeon).", "Together these used 6.1 vCPU-minutes."]}}